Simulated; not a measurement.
{"step": "SiHCl* → SiCl* + H*", "face": "NiSi(111)", "about": "Part of a network of reactions for the thermal atomic layer deposition of NiSi on itself. The slab was cut from the crystal at rev-vdW-DF2's lattice (a = 5.156, b = 3.364, c = 5.600 Å), and is 8.2 Å thick, with its lowest 57% of atoms held and Ni and Si outermost. In rev-vdW-DF2 it had the lowest surface energy, by only 1 to 3%, of 39 endings of 9 low-index faces that aren't polar, each in its smallest cell, at chemical potentials midway between those of the film's equilibria with its two neighbouring solids. In rev-vdW-DF2's tests of this slab with Cl, CO and an adatom, a finer k-mesh than the energies' moved an energy of adsorption by up to 0.01 eV (0.8%), a wider cell (where the site was the same) by 0.009 eV (0.7%), and more held layers by 0.03 eV (2.3%), where the percentages are of those energies' mean size.", "method": "Plane-wave PAW DFT in our DFT code. rev-vdW-DF2 made the structures and vibrations, from starts that learned potentials proposed, and r²SCAN+rVV10, optB88-vdW and RPBE are single points on those structures. optB88-vdW is close kin to rev-vdW-DF2, so their agreement shows little, and RPBE has no dispersion, so it binds large fragments too weakly. A star marks what is adsorbed. Each fragment is alone in its cell on a clean face, where a film that grows is crowded and rough. Energies are electronic, with no zero-point energy unless they say so. The slab is Ni42Si48, with its lowest 51 atoms held, in a cell of 1.16 nm² by 25 Å, with a dipole correction. Its k-mesh is 2×2 shifted for structures and 3×3 shifted for energies, which are extrapolated from a Gaussian smearing of 0.2 eV. Each energy had a search for lower electronic states. rev-vdW-DF2's also tested for a magnet, and the other methods have spin only where it found one. Wavenumbers are with the slab held still, so by the reduced mass the stretch of a bond to one of its atoms is too low, by up to about half where that atom is much the lighter. Reactants and products are each at their lowest found, and apart, from runs that aren't among those timed here. Atoms count as bonded within 1.22 times the sum of their covalent radii plus 0.1 Å, and hollows of different stacking aren't told apart.", "search": "The learned potential PET-MAD began 18 scans and 40 guesses with the bonds half made, and refined the lowest, which it also tried at 24 other places. Another learned potential climbed from 32 copies of the lowest tops. DFT tried 3 of the lowest paths, and a lower one may exist. Moves between sites and conformers are taken to be faster than the step. One calculator jumped between all these structures, which is the likely cause of any warning on its trajectory's energy.", "known_errors": ["Against 15 barriers of small molecules on Ru, Rh, Ir and NiAl, derived from measurements (three are those of functionals that match molecular beams, one of them RPBE), the mean absolute error was 0.41 eV (46% of the mean size) in rev-vdW-DF2, 0.50 (55%) in r²SCAN+rVV10, 0.35 (39%) in optB88-vdW and 0.16 (18%) in RPBE. On average rev-vdW-DF2 put the 7 from the gas 0.56 eV (77%) too low, the 5 splittings on the surface 0.29 eV (31%) too low and the 3 recombinations 0.28 eV (22%) too high. In rev-vdW-DF2, 29 differences between them of over 0.2 eV (0.87 on average) were 58% off, and 86% had the right sign. So rev-vdW-DF2 missed our pass mark (0.2 eV and 25%, with differences under 50% off and 85% right in sign). RPBE met it. Trends between faces are barely tested. No measured case had a halogen, a precursor or a large ligand, or was on Mo or a silicide.", "A random 162 steps were searched again on PET-MAD alone, about three times as hard and from another seed. In rev-vdW-DF2 its top was over 0.1 eV lower (about 14% of a typical barrier) in 24, and that much higher in 11. Only 10 of the lower ones were converged saddles that lead to the products, and those were at most 0.5 eV lower.", "As a test of the program alone, VASP made r²SCAN+rVV10 single points on the same structures for 1099 steps of smaller fragments without spin. Its barriers differed from our DFT code's by a mean 0.004 eV (0.6% of their mean size), and by at most 0.03."], "outcome": "The top is a saddle that was converged on DFT's forces, with a negative curvature along its mode. DFT relaxations from its two sides gave the structures before and after it. Those could stop at 0.05 eV/Å, so either may be a shelf and no true minimum. The saddle's mode hardly changes the reacting Si–H distance, so it's mainly another motion, such as a turn, a slide or an approach to the slab.", "top_above_the_reactants_eV": {"rev-vdW-DF2": 0.28, "r²SCAN+rVV10": 0.26, "optB88-vdW": 0.32, "RPBE": 0.37, "range": "0.11 eV, 36% of their mean size (0.06 eV without RPBE)"}, "reaction_energy_eV": {"rev-vdW-DF2": -0.83, "r²SCAN+rVV10": -1.05, "optB88-vdW": -0.73, "RPBE": -0.76, "range": "0.32 eV, 38% of their mean size (0.32 eV without RPBE)", "signs": "agree"}, "rates": {"about": "By transition-state theory, at kT/h over the highest in free energy of the top and the two sides, with no tunnelling, diffusion or count of equivalent paths. Where two fragments meet, a constant is per site, and is to be multiplied by both coverages. The adsorbate's atoms vibrate harmonically on a rigid slab, with imaginary modes and those under 50 cm⁻¹ raised to that, which understates the entropy of what is loosely bound.", "°C": [200, 300, 400], "forward": {"rev-vdW-DF2_zero_point_change_to_the_top_eV": -0.02, "rev-vdW-DF2_prefactor_over_the_top_at_300_°C_per_s": "2.7e+12", "log10_rate_constant_per_s": {"rev-vdW-DF2": [9.7, 10.2, 10.5], "r²SCAN+rVV10": [9.9, 10.3, 10.7], "optB88-vdW": [9.2, 9.8, 10.2], "RPBE": [8.7, 9.4, 9.8], "range": [1.2, 0.9, 0.9], "range_without_RPBE": [0.7, 0.5, 0.5]}}, "backward": {"rev-vdW-DF2_zero_point_change_to_the_top_eV": -0.01, "rev-vdW-DF2_prefactor_over_the_top_at_300_°C_per_s": "4.7e+12", "log10_rate_constant_per_s": {"rev-vdW-DF2": [1.0, 3.0, 4.5], "r²SCAN+rVV10": [-1.2, 1.2, 3.0], "optB88-vdW": [1.6, 3.5, 4.9], "RPBE": [0.7, 2.8, 4.3], "range": [2.8, 2.3, 1.9], "range_without_RPBE": [2.8, 2.3, 1.9]}}}, "in_rev-vdW-DF2": {"apart": {"SiHCl*": "Si to 2 Si", "H*": "H to 1 Si", "SiCl*": "Si to 2 Ni and 3 Si"}, "along_the_path": {"before": {"eV_against_the_top_on_the_structures_mesh": -0.02, "parting_Si1–H2_Å": 1.5, "bonded": "Si to 1 Ni and 2 Si"}, "top": {"eV_against_the_top_on_the_structures_mesh": 0.0, "parting_Si1–H2_Å": 1.5, "bonded": "Si to 1 Ni and 2 Si"}, "after": {"eV_against_the_top_on_the_structures_mesh": -0.61, "parting_Si1–H2_Å": 2.64, "bonded": "Si to 2 Ni and 3 Si; H to 1 Si"}}, "at_the_top": {"bonds_to_the_slab_Å": {"Si1–Ni(s)": [2.33], "Si1–Si(s)": [2.35, 2.66]}, "own_bonds_Å": {"Si1–H2": 1.5, "Si1–Cl3": 2.09}, "bader_charge_e": -0.06, "bader_charges_e": {"Si1": 1.29, "H2": -0.61, "Cl3": -0.73}, "work_function_eV": {"clean": 4.92, "with_it": 5.16}, "d_band_centre_of_the_bonded_atoms_when_clean_eV": -2.02, "largest_move_of_a_slab_atom_Å": 0.26, "wavenumbers_cm-1": "33i 60 90 235 275 319 496 749 2057", "structure_Å": "Si1 0.00 0.00 1.30; H2 1.37 0.46 1.68; Cl3 -0.96 -0.20 3.14; Si(s) 0.09 1.88 -0.58; Si(s) -0.23 -1.81 -0.18; Ni(s) -1.75 0.29 -0.22"}}, "run_times": ["a search for a fragment's poses with the learned potential PET-MAD (93 atoms): 258 s on 16 vCPUs (AMD EPYC).", "a search for a step's saddles with the learned potential PET-MAD (93 atoms): 1,362 s on 16 vCPUs (AMD EPYC).", "rev-vdW-DF2 search for a saddle and its ends in our DFT code, with the learned potential PET-MAD choosing the steps, 2 runs (93 atoms): 650 to 995 s each on 16 vCPUs (AMD EPYC).", "rev-vdW-DF2 relaxation of a slab in our DFT code (90 atoms): 40 s on 16 vCPUs (AMD EPYC).", "rev-vdW-DF2 single point on a slab in our DFT code, with a search for lower electronic states, 3 runs (90 to 93 atoms): 27 to 300 s each on 16 vCPUs (AMD EPYC).", "r²SCAN+rVV10 single point on a slab in our DFT code, with a search for lower electronic states, 2 runs (90 to 93 atoms): 126 to 160 s each on 16 vCPUs (AMD EPYC).", "optB88-vdW single point on a slab in our DFT code, with a search for lower electronic states, 2 runs (90 to 93 atoms): 44 to 77 s each on 16 vCPUs (AMD EPYC).", "RPBE single point on a slab in our DFT code, with a search for lower electronic states, 2 runs (90 to 93 atoms): 29 to 65 s each on 16 vCPUs (AMD EPYC).", "searches for saddles and their ends with a learned potential, and not DFT (93 atoms): 13 s on one shared H100.", "rev-vdW-DF2 force constants of an adsorbate by finite differences in our DFT code (93 atoms): 300 s on 16 vCPUs (AMD EPYC)."]}